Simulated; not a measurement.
{"formula": "Ca3Al2P4", "space_group": "Pnnm", "property": "elastic stiffness", "method": {"name": "r²SCAN, from the stresses under strains of about 1% with the atoms relaxed, at 0 K", "program": "dft", "known_error": "In our tests of r²SCAN on semiconductors and insulators without moments, the bulk modulus was typically 6% from the measured one (167 crystals), and the shear modulus 4%, mostly too high (57)."}, "notes": ["The constants are the independent ones, in Voigt's notation, with x along a and y in the plane of a and b.", "The first three moduli are a polycrystal's, as Hill's means of Reuss's and Voigt's bounds, and they give the sound speeds and the Debye temperature. The hydrostatic bulk modulus is a single crystal's, in the limit of zero pressure. The minimum conductivity is Cahill's estimate of what vibrations alone would carry in the same solid fully disordered, at high temperature, and isn't the crystal's.", "An elastically stable crystal can still have unstable vibrations.", "The remaining notes are on the crystal's structure and ground state.", "The gap in r²SCAN is typically 20 to 30% too narrow, by our tests."], "values": {"bulk_modulus_GPa": 57.2, "shear_modulus_GPa": 39.1, "young_modulus_GPa": 95.5, "poisson_ratio": 0.22, "elastically_stable": true, "elastic_constants_GPa": {"C11": 58.8, "C12": 40.3, "C13": 34.7, "C22": 130, "C23": 38.3, "C33": 144, "C44": 57.0, "C55": 46.4, "C66": 34.6}, "density_g_per_cm3": 2.47, "hydrostatic_bulk_modulus_GPa": 52.4, "bulk_modulus_bounds_GPa": [52.4, 62.1], "shear_modulus_bounds_GPa": [36.0, 42.2], "universal_anisotropy_index": 1.0, "bulk_over_shear_modulus": 1.46, "young_moduli_along_x_y_z_GPa": [42.3, 100, 121], "linear_compressibilities_along_x_y_z_per_TPa": [13.4, 2.66, 3.02], "longitudinal_sound_speed_km_per_s": 6.65, "transverse_sound_speed_km_per_s": 3.98, "mean_sound_speed_km_per_s": 4.4, "debye_temperature_K": 466, "minimum_lattice_thermal_conductivity_W_per_m_K": 1.0}, "measured": ["Measured on Ca3Al2P4 (monoclinic, C2/c): density 2.474 g/cm³ (200 K, calculated from X-ray cell)."], "structure": {"cell": {"a": 6.6, "b": 15.237, "c": 3.987}, "sites": [["Ca", "2a", 0, 0, 0], ["Ca", "4g", 0.2902, 0.2002, 0], ["Al", "4g", 0.1226, 0.4182, 0], ["P", "4g", 0.234, 0.5667, 0], ["P", "4g", 0.2621, 0.8392, 0]], "relaxed_in": "r²SCAN", "starting_structure": "a calculated one from the Open Quantum Materials Database"}, "ground_state": {"method": "r²SCAN", "program": "dft", "energy_above_hull_meV_per_atom": 0, "magnetic_order": "none"}, "run_times": {"this_property": ["r²SCAN relaxation in a fixed cell for the elastic constants, 7 runs (18 atoms, 48 k-points): from 10 s (2 steps) to 18 s (5 steps) on 16 vCPUs, summing to 99 s."]}}